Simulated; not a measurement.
{"formula": "PuIrSn", "space_group": "P-62m", "property": "orbital make-up of the electronic states", "method": {"name": "r²SCAN, with Löwdin's projections of the states", "program": "our DFT code", "known_error": "In our tests on 61 crystals, our DFT code and VASP agreed within 0.05 eV on a centre and 1 point on a share nine times in ten, but another choice of orbitals often changes a share by 10 to 60% of itself, and typically moves a centre by 0.1 eV, or by 0.3 for an early metal's d and 0.7 for a metal's p."}, "notes": ["Our DFT code projects the states on free atoms' orbitals, made orthogonal by Löwdin's method, and our own script averages over energy, so counts and shares are approximate.", "A shell's centre is the mean energy of the middle 80% of its filled states, over all its element's atoms, and its marks are the means around their 10% and 90% points. Its count includes its share of the bonds, so a formally empty shell has one too.", "Energies are from the Fermi level, and states are counted down to −12 eV, or −17 for Pu 6d, Sn 5s and Sn 5p. A shell may have gaps between its marks, so its centre is a mean and needn't be a level. Weight in a distant band can pull a mark far out, and the centre too.", "In reality the 5f states of Pu are much changed by spin–orbit coupling and by correlation, which are left out, so their figures are only a rough guide.", "Densities of states are of both spins, and are converged to about 5%, except beside narrow peaks and in dips. Those at the Fermi level are averaged over about 0.1 eV, so beside a steep edge they take in its tail.", "The rest of the states lies in shells that aren't named, such as most elements' outer s, or in no orbital, as between the atoms. Most metals' empty p shells aren't projected on, so their neighbours' counts and shares take in part of that weight.", "The d shell of Pu is wide enough to take in part of the neighbours' states, so its weight in the filled states and at the Fermi level can be too high.", "These states are calculated without spin–orbit coupling, which would split Ir 5d and Sn 5p.", "The remaining notes are on the crystal's structure and ground state.", "A partly filled 5f shell has several states in r²SCAN, and a calculation can end in one that is up to 0.1 eV per atom above the lowest, with another gap and another ranking of the magnetic orders. In our tests, r²SCAN's volumes for metals with moments on plutonium ran from 6% too small to 10% too large.", "The ground state's moments on plutonium are the spins alone, without the orbital moments that spin–orbit coupling brings. The real moments on plutonium, and their order, may be quite different, and in many such metals they vanish.", "DFT can miss strong correlation in the 5f bands of plutonium, so the real states at the Fermi level may be quite different.", "r²SCAN can give a metal moments that are too large, or that the real one lacks, and can choose the wrong order."], "caution": "The crystal's structure or ground state is in some doubt; see the notes after the results.", "values": {"filled_shells": {"Pu 6d": {"electrons_per_atom": 2.5, "centre_eV": -3.08, "lower_mark_eV": -7.3, "upper_mark_eV": -0.5}, "Pu 5f": {"electrons_per_atom": 5.3, "centre_eV": -1.19, "lower_mark_eV": -2.4, "upper_mark_eV": -0.2}, "Ir 5d": {"electrons_per_atom": 8.0, "centre_eV": -2.66, "lower_mark_eV": -4.1, "upper_mark_eV": -1.2}, "Sn 5s": {"electrons_per_atom": 1.2, "centre_eV": -7.84, "lower_mark_eV": -9.7, "upper_mark_eV": -3.1}, "Sn 5p": {"electrons_per_atom": 2.5, "centre_eV": -3.15, "lower_mark_eV": -5.7, "upper_mark_eV": -0.5}}, "states_at_the_fermi_level_per_eV_per_atom": 0.7, "mean_states_per_eV_per_atom_in_ranges_from_the_fermi_level": {"−1.5 to 0 eV": 1.49, "−0.3 to 0 eV": 1.29, "0 to 0.3 eV": 0.76, "0 to 1.5 eV": 0.81}, "shares_at_the_fermi_level_percent": {"Pu 5f": 70, "Pu 6d": 11, "Ir 5d": 9, "Sn 5p": 8, "the rest": 3}, "states_at_the_fermi_level_per_eV_per_atom_of_its_element": {"Pu 6d": 0.23, "Pu 5f": 1.46, "Ir 5d": 0.18, "Sn 5s": 0.008, "Sn 5p": 0.17}}, "structure": {"cell": {"a": 7.402, "c": 4.068}, "sites": [["Pu", "3f", 0.4131, 0, 0], ["Ir", "1a", 0, 0, 0], ["Ir", "2d", "1/3", "2/3", 0.5], ["Sn", "3g", 0.7468, 0, 0.5]], "relaxed_in": "r²SCAN", "starting_structure": "a calculated one from the Open Quantum Materials Database"}, "ground_state": {"method": "r²SCAN", "program": "our DFT code", "energy_above_hull_meV_per_atom": 0, "magnetic_order": "antiferromagnetic"}, "notes_on_the_results": {"notes": ["Within 1.5 eV of the Fermi level the density of states, per eV and atom and averaged over about 0.1 eV, is highest (2.44) at −1.40 eV. It stays above half of that from −1.63 to −0.83 eV, which reaches beyond those 1.5 eV. Within 1.5 eV of the Fermi level it is lowest (0.36) at +1.20 eV.", "The remaining notes are on the crystal's structure and ground state.", "In its magnetic order, a distortion shifts atoms by up to 0.02 Å, which is averaged out in the structure that is given."]}, "run_times": {"this_property": ["Our DFT code, r²SCAN single point with density of states (18 atoms, 6×6×6 k-mesh, 10×10×10 k-mesh for the density of states, spin-polarised): 3.9 min on 16 vCPUs (AMD EPYC)."]}}